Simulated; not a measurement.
{"formula": "Sr2BiScO6", "space_group": "Fm-3m", "property": "electric field gradients and quadrupole couplings", "method": {"name": "r²SCAN", "program": "dft", "known_error": "In our tests on 74 crystals, 83 quadrupole couplings of various elements lay typically 10% from the measured ones, and within 25% four times in five, though small ones can be far off."}, "notes": ["The gradients are for atoms at rest. Vzz is the tensor's principal value of largest size. A coupling is the size of eQVzz/h, for the isotope's tabulated quadrupole moment Q (Stone, IAEA, INDC(NDS)-0833, 2021).", "Spin–orbit coupling is left out, which can move the gradients at and beside Bi. In our tests it moved some heavy elements' by next to nothing, and Bi's in Bi₂Se₃ by over half.", "The remaining notes are on the crystal's structure and ground state.", "The gap in r²SCAN is typically 20 to 30% too narrow, by our tests."], "values": {"sites": {"Sr": {"Vzz_1e21_V_per_m2": 0.0}, "Bi": {"Vzz_1e21_V_per_m2": 0.0}, "Sc": {"Vzz_1e21_V_per_m2": 0.0}, "O": {"Vzz_1e21_V_per_m2": 7.41, "asymmetry": 0.0, "Vzz_axis": "along ⟨100⟩ (along its bonds to Bi and Sc)", "isotope": "17O", "quadrupole_coupling_size_MHz": 4.59, "highest_NQR_line_MHz": 1.38}}}, "structure": {"cell": {"a": 8.243}, "sites": [["Sr", "8c", 0.25, 0.25, 0.25], ["Bi", "4a", 0, 0, 0], ["Sc", "4b", 0.5, 0.5, 0.5], ["O", "24e", 0.2502, 0, 0]], "relaxed_in": "r²SCAN", "starting_structure": "a calculated one from the Open Quantum Materials Database"}, "ground_state": {"method": "r²SCAN", "program": "dft", "energy_above_hull_meV_per_atom": 47, "magnetic_order": "none"}, "notes_on_the_results": {"notes": ["Among the atoms of O, Vzz lies along 3 different directions.", "By Löwdin's projections, O's p orbital along the axis of Vzz holds 1.53 electrons, and the two across it 1.76 each on average. These counts move charge from anions to cations, so they compare only between sites with like neighbours, and to about 0.03 electron. In our tests such counts followed large changes of a gradient, but not always those of about 10%.", "The remaining notes are on the crystal's structure and ground state.", "The crystal lies 47 meV per atom above another structure of this formula, one from Alexandria in space group P2_1/c."]}, "run_times": {"this_property": ["r²SCAN single point with electric field gradients (10 atoms, 7×7×7 k-mesh): 6 s on 4 vCPUs (AMD EPYC).", "r²SCAN single point (10 atoms, 7×7×7 k-mesh): 6 s on 4 vCPUs (AMD EPYC).", "Together these used 48 vCPU-seconds."]}}